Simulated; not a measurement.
{"formula": "C6H12CaO14P2", "space_group": "P-1", "property": "dielectric response", "method": {"name": "r²SCAN perturbation theory for the field, and r²SCAN+rVV10 finite displacements for the vibrations, at 0 K", "program": "dft"}, "notes": ["Any group that turns in the real crystal, and would add to the static permittivity, is held here in one orientation.", "The indices and the reflectance, at normal incidence, hold well below the gap and above the vibrations, and the polarisability is by Clausius and Mossotti's relation. A single permittivity is a mean over directions, and the single index and the reflectance follow from the mean electronic permittivity. The principal indices are listed lowest first, and the birefringence is their spread.", "Tensors have x along a and y in the plane of a and b, and a Born tensor is that of the atom at its site's listed position, with a row for each direction of the field. An element's sites are numbered in the structure's order.", "The listed frequencies are harmonic, at Γ and transverse, with each degenerate set given once. Stability away from Γ wasn't calculated.", "The remaining notes are on the crystal's structure and ground state.", "The gap in r²SCAN+rVV10 is typically 20 to 30% too narrow, by our tests."], "caution": "Some of these results are doubtful; see the notes after them.", "values": {"static_permittivity": 4.85, "electronic_permittivity": 2.51, "ionic_permittivity": 2.34, "refractive_index": 1.58, "principal_refractive_indices": [1.486, 1.589, 1.669], "birefringence": 0.183, "reflectance_below_the_gap": 0.051, "electronic_polarisability_Å3_per_formula_unit": 26.9, "static_permittivity_tensor": [[4.83, -0.08, -1.3], [-0.08, 4.6, -0.18], [-1.3, -0.18, 5.11]], "electronic_permittivity_tensor": [[2.41, -0.1, -0.15], [-0.1, 2.76, -0.04], [-0.15, -0.04, 2.35]], "born_charges_e": [{"site": "Ca", "mean": 2.52, "tensor": [[2.37, 0.18, -0.08], [0.03, 2.75, 0.05], [0.4, 0.14, 2.43]]}, {"site": "H1", "mean": 0.18, "tensor": [[0.13, 0.02, 0.07], [0.04, 0.23, 0.01], [0.07, 0.01, 0.17]]}, {"site": "H2", "mean": 0.13, "tensor": [[0.09, 0.04, 0.08], [0.03, 0.16, 0.01], [0.07, -0.01, 0.13]]}, {"site": "H3", "mean": 0.54, "tensor": [[0.42, -0.06, 0.1], [-0.04, 0.58, -0.23], [0.1, -0.11, 0.62]]}, {"site": "H4", "mean": 0.73, "tensor": [[0.5, -0.43, -0.05], [-0.27, 1.34, 0.15], [0, 0.07, 0.35]]}, {"site": "H5", "mean": 0.7, "tensor": [[1.08, 0.37, 0.24], [0.54, 0.64, 0.24], [0.15, 0.14, 0.39]]}, {"site": "H6", "mean": 0.88, "tensor": [[1.1, -0.42, -0.58], [-0.49, 0.62, 0.41], [-0.65, 0.4, 0.93]]}, {"site": "C1", "mean": 0.41, "tensor": [[0.11, 0.75, -0.22], [0.73, 0.61, -0.81], [-0.32, -0.98, 0.52]]}, {"site": "C2", "mean": -0.23, "tensor": [[-0.16, -0.31, -0.04], [-0.01, -0.28, -0.07], [-0.1, 0.27, -0.24]]}, {"site": "C3", "mean": 1.76, "tensor": [[1.56, -0.24, -0.64], [-0.5, 2.56, 0.16], [-0.71, -0.17, 1.17]]}, {"site": "P", "mean": 3.32, "tensor": [[3.3, 0.09, -0.36], [0.32, 3.3, -0.62], [-0.28, 0.04, 3.35]]}, {"site": "O1", "mean": -1.39, "tensor": [[-1.14, -0.12, 0.86], [-0.55, -1.28, 0.69], [0.92, 0.34, -1.74]]}, {"site": "O2", "mean": -1.49, "tensor": [[-1.34, -0.49, -0.15], [-0.46, -1.67, -0.36], [-0.36, -0.56, -1.47]]}, {"site": "O3", "mean": -1.63, "tensor": [[-1.44, -0.21, -0.01], [-0.21, -2.19, 0.45], [-0.12, 0.46, -1.26]]}, {"site": "O4", "mean": -1.4, "tensor": [[-1.05, 0.44, 0.35], [0.55, -2.16, -0.22], [0.41, -0.1, -1.0]]}, {"site": "O5", "mean": -1.2, "tensor": [[-1.27, 0, 0], [-0.15, -1.36, -0.12], [-0.04, -0.08, -0.97]]}, {"site": "O6", "mean": -1.21, "tensor": [[-1.36, -0.04, 0.71], [0.02, -1.04, 0.16], [0.88, 0.17, -1.22]]}, {"site": "O7", "mean": -1.37, "tensor": [[-1.71, 0.51, -0.31], [0.44, -1.44, 0.13], [-0.22, 0.05, -0.96]]}], "infrared_active_frequencies_cm-1": [66, 82, 91, 111, 123, 138, 155, 199, 215, 231, 266, 271, 285, 317, 347, 378, 402, 438, 476, 520, 533, 566, 612, 654, 681, 730, 788, 809, 843, 877, 884, 922, 933, 1001, 1012, 1100, 1221, 1234, 1270, 1358, 1415, 1494, 1643, 1669, 1682, 2911, 3025, 3171, 3180, 3280, 3614], "permittivity_that_each_adds": [0.13, 0.27, 0.2, 0.14, 0.07, 0.11, 0.05, 0.05, 0.07, 0.22, 0.02, 0.06, 0.14, 0.01, 0.02, 0.02, 0.04, 0.0, 0.05, 0.07, 0.04, 0.01, 0.03, 0.02, 0.0, 0.01, 0.02, 0.01, 0.0, 0.03, 0.03, 0.0, 0.05, 0.03, 0.02, 0.05, 0.02, 0.03, 0.04, 0.0, 0.0, 0.01, 0.04, 0.0, 0.01, 0.04, 0.03, 0.01, 0.0, 0.0, 0.0], "other_optical_frequencies_cm-1": [75, 89, 103, 113, 117, 129, 149, 162, 183, 199, 209, 242, 292, 296, 342, 359, 405, 449, 469, 525, 544, 554, 606, 660, 665, 743, 789, 810, 836, 866, 893, 931, 932, 963, 1014, 1120, 1227, 1244, 1267, 1349, 1422, 1508, 1615, 1671, 1674, 2798, 3024, 3169, 3180, 3280, 3620], "highest_polar_longitudinal_frequency_cm-1": 3624}, "structure": {"cell": {"a": 5.369, "b": 5.566, "c": 11.431, "alpha": 82.79, "beta": 86.62, "gamma": 85.11}, "sites": [["Ca", "1a", 0, 0, 0], ["H", "2i", 0.0229, 0.0551, 0.6044], ["H", "2i", 0.2432, 0.0128, 0.2893], ["H", "2i", 0.2581, 0.185, 0.7655], ["H", "2i", 0.4061, 0.802, 0.8154], ["H", "2i", 0.4495, 0.1596, 0.866], ["H", "2i", 0.4918, 0.7077, 0.4874], ["C", "2i", 0.0042, 0.6893, 0.6681], ["C", "2i", 0.0787, 0.077, 0.339], ["C", "2i", 0.2285, 0.6035, 0.5985], ["P", "2i", 0.2791, 0.4672, 0.1462], ["O", "2i", 0.0987, 0.5001, 0.2642], ["O", "2i", 0.1769, 0.2907, 0.0784], ["O", "2i", 0.2978, 0.7259, 0.0924], ["O", "2i", 0.2903, 0.3841, 0.5988], ["O", "2i", 0.3079, 0.0821, 0.837], ["O", "2i", 0.3481, 0.776, 0.5378], ["O", "2i", 0.4587, 0.6294, 0.8049]], "relaxed_in": "r²SCAN+rVV10", "starting_structure": "a measured one from the Crystallography Open Database"}, "ground_state": {"method": "r²SCAN+rVV10", "program": "dft", "energy_above_hull_meV_per_atom": 133, "magnetic_order": "none"}, "notes_on_the_results": {"notes": ["Of the 2.34 that the ions add to the mean permittivity, 0.27 comes from the vibration at 82 cm⁻¹ (kinetic energy 75% O), 0.22 from that at 231 cm⁻¹ (48% Ca and 47% O) and 0.20 from that at 91 cm⁻¹ (52% O and 31% Ca). The lowest vibration that adds 0.1 or more is at 66 cm⁻¹ (68% O and 17% C), and adds 0.13. The polar vibrations' mean frequency, weighted by what each adds and taken over inverse squares, is 133 cm⁻¹.", "The lowest optical vibration's kinetic energy is 68% O and 17% C, and the highest one's 94% H.", "A proton lies in a short hydrogen bond, which harmonic vibrations describe poorly.", "The structure's symmetry forbids piezoelectricity.", "The remaining notes are on the crystal's structure and ground state.", "Its volume ends 7% smaller than in the measured structure from which it began. The calculation leaves out thermal and zero-point expansion."], "on_the_method": {"known_error": "In our tests against measurements, in r²SCAN, electronic permittivities of main-group and closed-shell compounds were typically 4% too high (65 crystals), and static ones under 20 were 4% off (85, mostly measured at room temperature), but no tested crystal was molecular or hydrogen-bonded."}}, "run_times": {"this_property": ["r²SCAN+rVV10 finite-difference Γ-point phonons with their ground state (35 atoms, 32 k-points): 11 min on 16 vCPUs (Intel Xeon).", "r²SCAN DFPT permittivity and Born charges with their ground state (35 atoms, 32 k-points, further k-points of its own for the field's response): 35 s on 16 vCPUs (Intel Xeon).", "Together these used 3.1 vCPU-hours."]}}